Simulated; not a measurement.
{"formula": "TiMnCoGa", "space_group": "F-43m", "property": "magnetic moments under pressure", "method": {"name": "r²SCAN, from cells of slightly less and more volume with the shape and atoms relaxed, at 0 K", "program": "dft", "known_error": "In our tests of r²SCAN on three strongly magnetic metals, the net moment's fall with pressure was within 12% of the measured one in two of them, but three times too small in YFe₂, and in 29 crystals whose d ln m/d ln V was 1 or more, another meta-GGA found no magnetic order in half, and typically differed by a factor of two in the rest."}, "notes": ["The remaining notes are on the crystal's structure and ground state.", "r²SCAN puts the magnetic metals Cr, Fe and Co too low in energy beside many of their compounds, so one that has been made can seem unstable, most of all where that element is among its competing phases.", "r²SCAN can give a metal moments that are too large, or that the real one lacks, and can choose the wrong order."], "values": {"log_moment_slope_with_log_volume": 0.94, "hydrostatic_bulk_modulus_GPa": 132}, "structure": {"cell": {"a": 5.999}, "sites": [["Ti", "4a", 0, 0, 0], ["Mn", "4c", 0.25, 0.25, 0.25], ["Co", "4d", 0.75, 0.75, 0.75], ["Ga", "4b", 0.5, 0.5, 0.5]], "relaxed_in": "r²SCAN", "starting_structure": "a calculated one from the Open Quantum Materials Database"}, "ground_state": {"method": "r²SCAN", "program": "dft", "energy_above_hull_meV_per_atom": 100, "magnetic_order": "ferrimagnetic"}, "notes_on_the_results": {"notes": ["With 2% less and more volume (steps of 0.02 in ln V), and the shape and atoms relaxed, in the same magnetic order, the pressure changes by +2.71 and −2.56 GPa, which is a bulk modulus of 132 GPa.", "The integral of the spin density's size, which is 1.57 μB per atom, changes by −1.97% when squeezed and by +1.80% when stretched, so d ln m/d ln V is 0.94. The net moment changes by −0.122 and +0.093 μB per formula unit."]}, "run_times": {"this_property": ["r²SCAN relaxation in a fixed cell, 3 runs (4 atoms, 16×16×16 k-mesh, spin-polarised, 1 step): 9 to 10 s each on 16 vCPUs (AMD EPYC), summing to 29 s."]}}